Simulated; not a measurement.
{"formula": "K8As2Te", "space_group": "Immm", "property": "refractive index and optical absorption", "method": {"name": "r²SCAN+rVV10 by independent particles, moved to HSE06's gap, without excitons, local fields, phonons or spin–orbit coupling", "program": "dft", "known_error": "In our tests on 54 crystals with direct gaps over 1.2 eV, it missed the refractive index measured below the gap by 3% on average, while Abbe numbers were about a quarter too high, and absorption near the edge was often only half the measured."}, "notes": ["If p, d or f levels of Te form a band edge, spin–orbit coupling mixes them, which can brighten a weak or forbidden transition, though not one that parity forbids, and can shrink the spread between polarisations.", "The onsets share the error of HSE06's gap. In our tests on 150 semiconductors to which it gave 1 to 4 eV, HSE06 missed the measured gap by 0.3 eV on average, and was up to about 1 eV too narrow in ionic ones.", "The remaining notes are on the crystal's structure and ground state.", "Without spin–orbit coupling, a narrow gap in r²SCAN+rVV10 of a compound of Sb, Te, Hg or Tl can be too wide as well as too narrow."], "caution": "Some of these results are doubtful; see the notes after them.", "structure": {"cell": {"a": 5.545, "b": 8.307, "c": 16.807}, "sites": [["K", "4g", 0, 0.2954, 0], ["K", "4i", 0, 0, 0.1713], ["K", "8l", 0, 0.2267, 0.3398], ["As", "4j", 0.5, 0, 0.3186], ["Te", "2b", 0, 0.5, 0.5]], "relaxed_in": "r²SCAN+rVV10", "starting_structure": "a calculated one from the Alexandria database"}, "values": {"refractive_index_at_long_wavelengths": 2.34, "electronic_permittivity": 5.47, "refractive_index_at_589_nm": 2.68, "refractive_index_at_589_nm_by_polarisation": {"along a": 2.61, "along b": 2.57, "along c": 2.86}, "birefringence_at_long_wavelengths": 0.038, "birefringence_at_589_nm": 0.287, "abbe_number": null, "onset_of_direct_absorption_at_1_per_μm_eV": 1.32, "onset_above_band_gap_eV": 0.2, "onset_of_direct_absorption_at_10_per_μm_eV": 2.14, "direct_absorption_at_589_nm_per_μm": 9.4, "efficiency_of_an_ideal_solar_cell_0.5_μm_thick_by_direct_absorption_percent": 28.2}, "ground_state": {"method": "r²SCAN+rVV10", "program": "dft", "energy_above_hull_meV_per_atom": 2, "magnetic_order": "none"}, "notes_on_the_results": {"notes": ["Every transition is moved up by 0.22 eV, which makes the least direct gap 1.15 eV, as in HSE06. The band gap in HSE06 is 1.12 eV, and without phonons nothing is absorbed between the two.", "The transition across r²SCAN+rVV10's least direct gap, at Γ, is weak: its Kane energy 2|p|²/m is 0.94 eV, as a mean over polarisations (2.8 along a, 0.00 along b and 0.00 along c). That is summed over the 2 transitions within about 0.03 eV of the lowest. The first transition at that point whose mean Kane energy is 1 eV or more lies 0.22 eV higher.", "Some polarisation reaches 1 per μm at 1.17 eV, and at 1.47 eV all of them do, a spread of 0.30 eV. By axis, it is first reached at 1.17 eV along a, 1.38 eV along b and 1.47 eV along c.", "Up to 8 eV, the mean ε₂, smoothed by 0.1 eV, has peaks of 4.3 at 2.7 eV and 6.6 at 4.4 eV.", "Light of 589 nm lies above the direct gap, so the index there is the real part of a complex one, which we haven't tested and which can change fast with the wavelength. The mean index rises by 0.0137 from 656 to 486 nm, for an Abbe number of 122.7, which doesn't count, since the crystal absorbs at or near those wavelengths.", "Sunlight (AM1.5G) offers 43.9 mA/cm² above the band gap of 1.12 eV, of which a film 500 nm thick on a mirror, with no reflection at its front, absorbs 37.3. With only the radiative loss of a perfect absorber with that gap, a film's efficiency would be 28.2%."]}, "run_times": {"this_property": ["HSE06 single point with band energies (11 atoms, 48 k-points, bands at 3 k-points): 15 s on 16 vCPUs (AMD EPYC).", "r²SCAN+rVV10 single point with independent-particle optics (11 atoms, 120 k-points, 60-point k-mesh for the optics, 126 bands, k·p interpolation between the k-points): 61 s on 4 vCPUs (Intel Xeon).", "r²SCAN+rVV10 single point with independent-particle optics (11 atoms, 120 k-points, 1 k-point for the optics, 19 empty bands): 41 s on 4 vCPUs (Intel Xeon).", "Together these used 11 vCPU-minutes."]}}